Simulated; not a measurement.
{"formula": "V12AuGa3", "space_group": "Pmmm", "property": "altermagnetism and spin splitting", "method": {"name": "r²SCAN", "program": "The DFT code and BoltzTraP2 26.3.1", "known_error": "Its classing of a given order agreed with a second analysis for all 137 antiferromagnets in our tests, and r²SCAN overstated the largest splitting by 40% in the one metal that we set against photoemission (Yang et al., arXiv:2405.12575)."}, "notes": ["In the calculated order, spins are opposed in all of the V1–V1 pairs at 2.39 Å and in all of the V3–V4 pairs at 2.40 Å. An element's sites are numbered as they come in the structure. The real crystal's pattern can be another.", "The remaining notes are on the crystal's structure and ground state.", "r²SCAN can give a metal moments that are too large, or that the real one lacks, and can choose the wrong order."], "caution": "Some of these results are doubtful; see the notes after them.", "structure": {"cell": {"a": 4.821, "b": 4.816, "c": 9.654}, "sites": [["V", "2i", 0.248, 0, 0], ["V", "2j", 0.2502, 0, 0.5], ["V", "2r", 0, 0.5, 0.1248], ["V", "2r", 0, 0.5, 0.3733], ["V", "4v", 0.5, 0.2496, 0.2528], ["Au", "1f", 0.5, 0.5, 0], ["Ga", "1h", 0.5, 0.5, 0.5], ["Ga", "2q", 0, 0, 0.2505]], "relaxed_in": "r²SCAN", "starting_structure": "a calculated one from the Alexandria database"}, "values": {"is_altermagnet": true, "largest_spin_moment_within_a_sphere_μB": 1.11, "wave_type": "d", "mean_splitting_in_the_top_1_eV_of_filled_states_eV": 0.028, "mean_splitting_in_the_bottom_1_eV_of_empty_states_eV": 0.036, "largest_splitting_in_those_filled_states_eV": 0.168, "largest_spin_polarisation_of_a_current_percent": 14, "is_clearly_below_other_sorts_of_order": false, "best_other_order_less_best_altermagnet_meV_per_magnetic_atom": 0.3}, "ground_state": {"method": "r²SCAN", "program": "dft", "energy_above_hull_meV_per_atom": 20, "magnetic_order": "antiferromagnetic"}, "notes_on_the_results": {"notes": ["Those differ slightly, which adds to the error of any difference between the runs, and can by itself fail a check.", "It is an altermagnet, of d-wave type. No translation or inversion takes one spin's atoms to the other's, but a twofold rotation does. So the two spins' bands are split, with a sign that changes across two surfaces through Γ. Of the orders that were searched, the best that isn't an altermagnet lies within 4 meV per V of it, which is too close to rank. That compares the best order of each sort on the structure and k-points of the search's rougher runs, and so leaves out what each gains by relaxing. An order that alternates from cell to cell is no altermagnet. For each of the 7 distinct ways to double the cell, the one that is most like this order was also run, with no atom moved from this order's own relaxed structure. The lowest of those, which alternates across the (010) planes, lies 8.6 meV per V higher. The energy that is given for the best other order counts the lowest of the doubled cells too.", "The splittings leave out spin–orbit coupling, and are between each band and the same band of the other spin at its k-point. A mean splitting is over a mesh of 1,009 k-points that is skewed to keep off the planes where symmetry allows no splitting. The largest splitting found in the top 1 eV of the filled states is 0.17 eV, between −0.01 and +0.16 eV from the Fermi level, at a point near k = (0.31, 0.28, 0.09). Bands are paired in order of energy, which understates a splitting where they cross. By BoltzTraP2, at 300 K and with one relaxation time for both spins, a current is polarised by up to 14%, one way roughly along [0 2 1] and the other way roughly along [0 2 −1]. Here k is in the reciprocal axes of the conventional cell.", "The remaining notes are on the crystal's structure and ground state.", "In its magnetic order, a distortion shifts atoms by up to 0.08 Å, which is averaged out in the structure that is given."]}, "run_times": {"this_property": ["r²SCAN single point with band energies (16 atoms, 432 k-points, bands at 504 k-points, spin-polarised): 4.2 min on 16 vCPUs (Intel Xeon).", "BoltzTraP2, band interpolation and Boltzmann transport for one spin (16 atoms, 12 bands, 451 irreducible k-points): 4 s on 16 vCPUs (AMD EPYC).", "r²SCAN single point, 7 runs (spin-polarised): from 58 s (16 atoms, 192 k-points) to 14 min (32 atoms, 96 k-points) on 16 vCPUs, summing to 27 min.", "r²SCAN single point (32 atoms, 96 k-points, spin-polarised): 30 min on 16 vCPUs (AMD EPYC).", "Together these used 16 vCPU-hours."]}}